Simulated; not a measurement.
{"formula": "Sr3Pt3Ga8", "space_group": "Immm", "property": "electric field gradients and quadrupole couplings", "method": {"name": "r²SCAN", "program": "dft", "known_error": "These runs use's own PAW data, which differ from the ground state's."}, "notes": ["The gradients are for atoms at rest. Vzz is the tensor's principal value of largest size. A coupling is the size of eQVzz/h, for the isotope's tabulated quadrupole moment Q (Stone, IAEA, INDC(NDS)-0833, 2021). A site's number counts its element's sites in the structure's order.", "Spin–orbit coupling is left out, which can move the gradients at and beside Pt. In our tests it moved some heavy elements' by next to nothing, and Bi's in Bi₂Se₃ by over half."], "caution": "Some of these results are doubtful; see the notes after them.", "values": {"sites": {"Sr1": {"Vzz_1e21_V_per_m2": -6.27, "asymmetry": 0.43, "isotope": "87Sr", "quadrupole_coupling_size_MHz": 46.3, "highest_NQR_line_MHz": 7.59}, "Sr2": {"Vzz_1e21_V_per_m2": -3.59, "asymmetry": 0.41, "isotope": "87Sr", "quadrupole_coupling_size_MHz": 26.5, "highest_NQR_line_MHz": 4.35}, "Pt1": {"Vzz_1e21_V_per_m2": 22.7, "asymmetry": 0.2, "Vzz_axis": "along a"}, "Pt2": {"Vzz_1e21_V_per_m2": 20.6, "asymmetry": 0.33, "Vzz_axis": "along b"}, "Ga1": {"Vzz_1e21_V_per_m2": -2.02, "asymmetry": 0.74, "isotope": "69Ga", "quadrupole_coupling_size_MHz": 8.34, "highest_NQR_line_MHz": 4.53}, "Ga2": {"Vzz_1e21_V_per_m2": -9.59, "asymmetry": 0.22, "isotope": "69Ga", "quadrupole_coupling_size_MHz": 39.6, "highest_NQR_line_MHz": 20.0}}}, "structure": {"cell": {"a": 4.364, "b": 10.405, "c": 12.603}, "sites": [["Sr", "2a", 0, 0, 0], ["Sr", "4i", 0, 0, 0.3287], ["Pt", "2d", 0.5, 0, 0.5], ["Pt", "4h", 0, 0.2537, 0.5], ["Ga", "8l", 0, 0.287, 0.1136], ["Ga", "8l", 0, 0.3543, 0.3186]], "relaxed_in": "r²SCAN", "starting_structure": "a calculated one from the Alexandria database"}, "ground_state": {"method": "r²SCAN", "program": "dft", "energy_above_hull_meV_per_atom": 97, "magnetic_order": "none"}, "notes_on_the_results": {"notes": ["By Löwdin's projections in the DFT code, Pt1's d orbitals hold 9.07 electrons, and dxy + dx²−y² − (dxz + dyz)/2 − dz² is −0.17, with z along the axis of Vzz; Pt2's d orbitals hold 9.03 electrons, and dxy + dx²−y² − (dxz + dyz)/2 − dz² is −0.19, with z along the axis of Vzz. These counts move charge from anions to cations, so they compare only between sites with like neighbours, and to about 0.03 electron. A positive imbalance makes Vzz more positive, but uneven p orbitals, which aren't counted, often outweigh it.", "The gradient at Pt1 and Pt2 is what is left of large parts that cancel.", "At Sr1, Sr2, Ga1 and Ga2, a coarser mesh of k-points may change the gradient by up to a quarter, or by 0.04 × 10²¹ V/m² where it is small.", "We haven't compared a gradient at Pt1 and Pt2 with measurement, so the known error doesn't cover it."]}, "run_times": {"this_property": ["r²SCAN single point with electric field gradients (14 atoms, 648 k-points): 84 s on 4 vCPUs (Intel Xeon).", "r²SCAN single point with electric field gradients on a coarser k-mesh as a check (14 atoms, 324 k-points): 43 s on 4 vCPUs (Intel Xeon).", "r²SCAN single point (14 atoms, 324 k-points): 22 s on 16 vCPUs (Intel Xeon).", "Together these used 14 vCPU-minutes."]}}